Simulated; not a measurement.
{"formula": "Mg2CdZnO4", "space_group": "I-42m", "property": "point defect", "of": {"defect": "Cd vacancy"}, "method": {"name": "r²SCAN supercell at one k-point, searched from several starting structures in PBEsol, corrected for its size, and set against HSE06's band edges", "program": "VASP 6.6.1, with our DFT code for the band edges and the permittivity, and pydefect 0.10.1 for the correction"}, "notes": ["Charges from +4 to −2 were calculated, in a supercell of 80 atoms whose images lie 10.4 Å apart. There, at one mean-value k-point, away from Γ, VASP relaxed 23 defect structures with PBEsol, and then, with r²SCAN, the best at each charge that the defect held. A relaxation stops, often at its first step in the second functional, once it is predicted to gain under 4 meV more in the first or 8 meV in the second, and that gain is counted. One that runs out of steps may have up to 50 meV left. The size correction (after Kumagai and Oba) uses a static permittivity of 7.2 to 7.5 by axis.", "At a charge of 0 or above, the vacancy's holes can bond the anions around it in many ways. So further starting structures brought those anions together, or moved one towards the empty site. The most promising new structures, if any, were also relaxed in r²SCAN, and count where it finds them clearly lower. A still lower one isn't ruled out.", "Only the nearest neighbours are listed, so longer bonds may be left out.", "The remaining notes are on the crystal's structure and ground state.", "The gap of an oxide of Zn, Cd, In or tetravalent Sn in r²SCAN is often half the real one."], "caution": "Some of these results are doubtful; see the notes after them.", "values": {"stable_charges": null, "transition_levels": null, "formation_energy_with_fermi_level_at_valence_band_top_eV": null, "formation_energy_with_fermi_level_in_mid_gap_eV": null}, "structure": {"cell": {"a": 4.707, "c": 9.241}, "sites": [["Mg", "4d", 0, 0.5, 0.25], ["Cd", "2a", 0, 0, 0], ["Zn", "2b", 0, 0, 0.5], ["O", "8i", 0.2304, 0.2304, 0.3649]], "relaxed_in": "r²SCAN", "starting_structure": "a calculated one from the Alexandria database"}, "ground_state": {"method": "r²SCAN", "program": "our DFT code", "energy_above_hull_meV_per_atom": 99, "magnetic_order": "none"}, "notes_on_the_results": {"notes": ["The band edges are HSE06's, by our DFT code, 3.0 eV apart. Aligned by the mean electrostatic potential, HSE06's valence-band top lies 0.83 eV below r²SCAN's, and its conduction-band bottom 0.26 eV above r²SCAN's, whose gap is 1.90 eV with the supercell's settings. Unless it is said below, a deep level stays put while those edges move, so its depth changes by that edge's shift.", "The defect's levels aren't settled, since at a charge of +1 a run didn't finish or didn't settle.", "The study goes on without counting those runs of the defect, so none of the numbers below is settled. That leaves no calculated state at a charge of +1, though one there may be stable. It may lie far lower, so any formation energy below may be far too high, and any charge beyond those that were calculated is a guess. As the Fermi level rises through the gap, the defect's charge goes from +2 to −1, then −2. (+2/−1) isn't settled: at a charge of +1, a state that holds its electron may be missing. The charge of +2 may not be stable at all, since the state at a charge of 0 may lie lower. (−1/−2) lies 2.26 eV above the valence-band top and 0.73 eV below the conduction-band bottom: its hole traps itself on a single O (one with 2 Mg and 1 Zn neighbours). That comes from the closed shell's own orbital, counted from the band edge, which avoids the self-interaction that spreads such a carrier. This level moves with that edge, so HSE06's shift is no part of its depth.", "At a charge of −2, its 4 nearest O (at first 2.19 Å away) move about 0.15 Å outwards. At a charge of +2, one O atom nearby moves 2.8 Å, into the empty site, and then has 2 O at 1.58 to 1.61 Å. At a charge of −1 the defect has the trapped hole. 79% of its orbital is on one O. The O's bond to Zn, of 1.89 Å, lengthens by 0.08 Å, and its 2 bonds to Mg, of 1.90 Å, lengthen by 0.10 Å.", "Formation energy, not settled: 3.79 eV with the Fermi level in mid-gap (4.23 eV at the valence-band top and 1.57 eV at the conduction-band bottom), under the conditions of growth that favour the defect most, with a chemical potential, counted from the element at 0 K, of −1.41 eV for Cd, in equilibrium with O₂ gas at 1000 K and 1 bar and solid CdO from the Materials Project. Under the conditions that favour it least, it costs 1.41 eV more. These energies put the crystal 99 meV per atom above its competing phases of other formulas, so it is taken as level with them, which narrows the chemical potentials' range or fixes them.", "At a charge of −1 the defect can capture an electron from the conduction-band bottom, which frees 0.73 eV. Its luminescence isn't settled, since its levels aren't, so these numbers are only for information. The atoms then move, by 1.9 amu^½ Å in mass-weighted distance, and give 0.73 eV to phonons, so the emission peaks at 0.00 eV. Of that relaxation, 0.25 eV is the correction for the cell's size, mostly for the ions' polarisation beyond it. The motion and its forces are only those within the cell. By the forces that set off that motion, the phonons' mean energy is 57 meV, and so the Huang–Rhys factor is 13. That makes the band 0.48 eV wide at half its height in the cold, and 0.54 eV at 300 K. The two states' parabolas cross 0.00 eV up, which is the classical barrier to capture without light. Any error in HSE06's gap passes into these energies.", "These further numbers aren't settled. States at a charge of +3 and 0 aren't counted, since this method can't put a further, loosely held hole on the same footing as the trapped first one. If they are counted, then by r²SCAN's own states, at +4, +3, +2, 0, −1 and −2, without the trapped one, (+3/0) lies 0.02 eV above the valence-band top, and (0/−1) lies 1.43 eV above the valence-band top. With a calculated band mass of 0.28 free-electron masses, a hydrogen-like model would bind the electron at a charge of +1 by roughly 0.28 eV, though it doesn't hold for so tight an orbit."], "on_the_method": {"known_error": "This sort of defect wasn't checked systematically, but donors' levels deeper than 0.1 eV were 0.4 eV from measured ones on average, and anion vacancies' 0.6 eV; formation energies were 0.5 eV off for Schottky and Frenkel pairs, nearly all in halides, and a like calculation of neutral oxygen vacancies was 0.8 eV off."}}, "run_times": {"this_property": ["Our DFT code, r²SCAN single point (8 atoms, 5×5×5 k-mesh): 4 s on 4 vCPUs (AMD EPYC 9R45).", "Our DFT code, HSE06 single point with band energies (8 atoms, 5×5×5 k-mesh, bands at 1 k-point): 26 s on 16 vCPUs (Intel Xeon).", "Our DFT code, r²SCAN single point with band energies (8 atoms, 6×6×6 k-mesh, bands at 4 k-points): 7 s on 4 vCPUs (Intel Xeon).", "Our DFT code, r²SCAN DFPT Γ-point phonons, permittivity and Born charges with their ground state (8 atoms, 128 k-points, further k-points of its own for the field's response): 39 s on 4 vCPUs (AMD EPYC).", "pydefect, finite-size charge corrections, 28 runs: 2 to 5 s each on 4 vCPUs, summing to 69 s.", "Its runs, timed or not, include those on the perfect crystal, and any on an element, but not those behind its hull of competing phases."]}}